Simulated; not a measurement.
{"formula": "LuMnO3", "space_group": "P6_3cm", "property": "the elastic constants, and the bulk, shear and Young's moduli", "method": {"name": "small strains, starting from the crystal as relaxed in optB88-vdW", "program": "VASP 6.6.1", "run_in": "optB88-vdW", "as_run": ["VASP strained the relaxed crystal, in optB88-vdW."], "in_general": "The cell is strained slightly along each independent direction, its atoms are relaxed, and the elastic constants are read from the stresses, in the ground state's own method and magnetic order. The moduli are Hill's means for a dense polycrystal at 0 K. They say how a perfect crystal gives at first, and nothing of when it yields or breaks. Our DFT code, VASP or ABINIT gives the forces and stresses, and our own scripts fit the constants to them. Outside our DFT code they also relax the atoms, and they correct VASP's stress for its cutoff."}, "notes": ["VASP strained the relaxed crystal, in optB88-vdW."], "values": {"bulk_modulus_in_GPa": 167, "shear_modulus_in_GPa": 75, "Young's_modulus_in_GPa": 195}, "structure": {"cell": {"a": 6.018, "c": 11.474}, "sites": [["Lu", "2a", 0, 0, 0], ["Lu", "4b", "1/3", "2/3", 0.0482], ["Mn", "6c", 0.3337, 0, 0.2777], ["O", "2a", 0, 0, 0.3023], ["O", "4b", "1/3", "2/3", 0.2568], ["O", "6c", 0.3028, 0, 0.1139], ["O", "6c", 0.3633, 0, 0.441]], "relaxed_in": "optB88-vdW", "starting_structure": "a measured one from the Crystallography Open Database"}, "notes_on_the_results": {"notes": ["Elastic constants in GPa (atoms relaxed under strains of about 1%, x along a and y in the plane of a and b, averaged over magnetic domains): C₁₁ = 226, C₁₂ = 116, C₁₃ = 127, C₃₃ = 343, C₄₄ = 95.4.", "A polycrystal, by Hill's mean: bulk modulus 167 GPa, shear modulus 74.8 GPa, Young's modulus 195 GPa, Poisson's ratio 0.31."], "on_the_method": {"caveats": ["Its ground state is ferrimagnetic by opposed spins, unequal in size or number, on sites that are all alike in the starting structure."]}}, "run_times": {"this_calculation": ["The learned potential PET-OMat, finite-difference Hessian to precondition DFT's relaxation, 7 runs (30 atoms): 15 to 20 s each on 4 vCPUs (AMD EPYC), summing to 2.2 min.", "VASP, optB88-vdW relaxation in a fixed cell for the elastic constants, 7 runs (30 atoms, 144 k-points, spin-polarised): from 18 min (2 steps) to 1.9 h (6 steps) on 32 vCPUs, summing to 7.8 h.", "Together these used 250 vCPU-hours."]}}